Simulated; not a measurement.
{"film": "amorphous In₂O₃", "defect": "two H in an oxygen vacancy", "series": "Pairs of H in oxygen vacancies in amorphous In₂O₃, from site to site", "method": "Plane-wave PAW DFT in our DFT code, at the one k-point (¼, ¼, ¼) and at the film's own fixed lattice. r²SCAN found the structures, with the middle of a smooth cutoff at 330 eV in the searches and then at 540 eV. HSE06, DD-PBE0 and HISS are single points at those structures, at 510 eV. DD-PBE0 has 1/ε∞ = 0.243 of exact exchange, by the film's calculated ε∞, and HISS is a double range-separated hybrid. An even number of electrons was relaxed without spin, and then tested for a lower magnetic state in r²SCAN, but in the hybrids only at saddles with a narrow gap. \"HSE06, relaxed\" is no single point, but has each structure converged again in HSE06. At each charge DFT relaxed starting structures about the site, and for a full shell that stayed there a learned potential proposed more. The lowest form at the site was taken, which needn't be the lowest in the cell. Where hops were searched, it then settled, step by step, into any lower minimum that it reaches with its electrons kept, either over less than 0.2 eV or, if that minimum is no hop away, by a way no higher than its lowest hop. Values are for the settled form unless they say otherwise. At charge 0 only forms with both H on metals were searched, and others may lie lower. At +2, which was searched less widely, the pair is H₂, or one H on metal with a hydroxyl near it. A formation energy has the Fermi level at the conduction edge, counts O from ½O₂ and H from ½H₂ at rest, and has Kumagai and Oba's correction for a charge's images. A level (q/q′) is the Fermi level at which those charges tie. Levels are counted from the same method's conduction edge in the perfect cell, with its atoms at rest, so a negative one is in the gap and a positive one in the band. That edge is at Γ, from a 2×2×2 mesh. Electrons that spread over more than a quarter of the atoms are the band's, and give no value. Atoms' shares and charges, lengths and harmonic wavenumbers are r²SCAN's. A free energy adds the ideal gas and three modes for each atom that comes or goes, and no other change in the film's vibrations or edges. To see whether the glass itself had relaxed, each full shell's form was undone, with any missing O put back in the best of up to 25 holes. A form one hop away wasn't, and may include such a gain. It's the end of one of the lowest few hops, and others may end lower. In, Ga and Zn count as bonded to O within 2.65, 2.35 and 2.5 Å, and to H within 2.45, 2.2 and 2.25. A bond to O is broken or made if it passes that by 0.15 Å on both sides. Coordinates are in Å from the O, the vacant site, the H or the middle of two H.", "film's_making": "The film is modelled by 7 cubic, periodic and stoichiometric cells of 180 atoms, with no surface and no hydrogen of their own. A learned potential cooled each from a melt, at 30 K/ps from 1,900 to 700 K, at no pressure. Most compositions were cooled more slowly, but those like this one then tend to crystallise. 5 more of this film's cells were dropped for beginning to crystallise. r²SCAN relaxed the cells to zero pressure, though a cube keeps a shear stress of about 1 GPa, and aged them: it put a vacancy (neutral, and +2) or a proton at each O, or a hydride beside each metal atom, relaxed, undid that and relaxed again, and kept any form that was over 0.04 eV lower with no O–O or metal–metal bond. A wider search can still find lower ones. A sputtered or ALD film isn't made so, and its structure may differ.", "known_errors": "At 34 sites r²SCAN's search was repeated with twice the effort and another seed. Of their 60 forms, 49 kept their energy within 0.05 eV. Seven came out lower, by up to 0.4 eV (about 30% of r²SCAN's gap), and four higher, by up to 0.75. Forms in five compositions were relaxed again in cells eight times as large, in r²SCAN at the lower cutoff and with no new search. Some bare vacancies then gave their electrons to the band, and fell by 0.4 to 1.5 eV (30% of r²SCAN's gap or more), so the small cell can hold forms that a film wouldn't. They were all three neutral ones whose filled level lay within 0.3 eV of the conduction edge, three of 13 from there to 0.7, and seven of nine at +1 within 0.6, but none of 13 deeper forms. With electrons kept at the defect, 39 levels moved by 0.05 eV (root mean square; 4% of that gap), and 81 formation energies by 0.06, but 20 others, in which more than five atoms move over 0.5 Å, by 0.18 (15%). At the same structures, 16 r²SCAN levels differed in VASP by 0.04 eV, and 40 formation energies by 0.07 (root mean squares; 3 and 5% of the gap). From each method's conduction edge, 29 levels lay on average 0.57 eV higher in r²SCAN than in the RPA with G₀W₀'s edge, and 0.40 higher in HSE06 (19 and 14% of G₀W₀'s gap). DD-PBE0's and HISS's differed from the RPA's by 2 and 5% of it (root mean squares), though their gaps are 17% wider.", "lab_check": "We found no measured thermodynamic level or formation energy of this defect in an amorphous film, so those and their trends with composition are unchecked. HSE06's gap of amorphous InGaZnO₄ is 21% under measured ones, and DD-PBE0's and HISS's are 8 to 9% over.", "cell": {"atoms": "In72 O108", "side_Å": 13.46, "film's_density_g/cm³": 6.77}, "site": "cell 3, site 153 (In4), an O that was chosen at random, apart from its cell's others", "that_O_in_the_perfect_film": {"its_metals_(and_how_many_O_each_has)": "In at 2.10 Å (6 O), In at 2.18 Å (5 O), In at 2.21 Å (6 O), In at 2.22 Å (6 O)", "Bader_charge_e": -1.28, "electron's_potential_energy_over_the_mean_at_O_eV": -0.24, "atoms_within_3.5_Å_xyz": "O 0.00 0.00 0.00; In 0.37 2.07 -0.13; In 1.44 -0.56 1.53; In -2.14 0.01 0.56; In -0.03 -1.11 -1.92; O -2.05 -1.44 -1.17; O 0.90 1.30 2.29; O 1.88 0.18 -2.06; O -1.65 2.04 1.06; O -1.87 -1.69 1.66; O 1.10 -2.77 -1.28; O 3.07 -1.01 0.26; O -0.37 2.52 -2.13; O 0.99 -2.56 1.89; O -3.04 1.09 -1.12; O 2.52 2.37 -0.26"}, "cell's_gap_eV": {"r²SCAN": 0.95, "HSE06": 1.92, "DD-PBE0": 2.54, "HISS": 2.86, "HSE06, relaxed": 2.01}, "calculated_static_permittivity_in_the_correction": 15.9, "charges": [{"charge": "+2", "starting_structures": "31, of which 1 went to another place or bonding", "hydrogen_is": "one H on metal and a hydroxyl", "hydrogen": [{"nearest_O_Å": 2.591, "its_metals": "In at 1.80 Å (4 O), In at 2.25 Å (5 O)", "other_H_Å": 2.779, "Bader_charge_e": -0.44}, {"nearest_O_Å": 0.976, "next_O_Å": 2.17, "between_those_O_Å": 3.14, "nearest_O's_metals": "In at 2.17 Å (6 O), In at 2.37 Å (6 O), In at 2.45 Å (5 O)", "other_H_Å": 2.779, "Bader_charge_e": 0.59}], "from_the_chosen_site_Å": 1.3, "film's_change": {"furthest_move": "In by 0.98 Å", "move_over_0.5_Å": "1 In and 2 O", "bonds_broken": "2 In–O", "bonds_made": "5 In–O"}, "atoms_within_3.5_Å_xyz": "H -1.38 0.02 -0.11; H 1.39 -0.02 0.11; O 1.58 -0.93 0.42; In -0.91 1.75 -0.32; O 0.39 -0.05 -2.00; O 1.24 2.08 -0.40; O -0.36 1.03 2.30; In 0.20 -0.91 2.44; In -1.38 -1.43 -2.13; In 1.59 -1.93 -1.73; O -0.18 -2.91 -1.25; In 2.66 1.16 -1.90", "H's_wavenumbers_cm⁻¹": [3552, 1451, 976, 863, 772, 602], "formation_energy_eV": {"r²SCAN": 1.38, "HSE06": 1.5, "DD-PBE0": 2.05, "HISS": 2.56, "HSE06, relaxed": 1.52}, "of_which_the_images'_correction_in_r²SCAN_eV": 0.26, "to_add_for_a_free_energy_eV": {"for its O, against 0.2 bar of O₂": {"100 °C": -0.4}, "for its H, against 0.05 bar of H₂": {"100 °C": 0.74}, "note": "Those two gases can't be in equilibrium together. In H₂, water sets a far lower potential for O, which wasn't calculated."}}, {"charge": "+1", "starting_structures": "2, of which 2 gave electrons to the conduction band", "no_form": "r²SCAN found none here, and the hybrids weren't tried."}, {"charge": "0", "starting_structures": "39", "hydrogen_is": "two H on metals", "hydrogen": [{"nearest_O_Å": 2.43, "its_metals": "In at 1.83 Å (5 O), In at 1.86 Å (4 O)", "other_H_Å": 2.09, "Bader_charge_e": -0.41}, {"nearest_O_Å": 2.42, "its_metals": "In at 1.78 Å (5 O), In at 2.16 Å (4 O)", "other_H_Å": 2.09, "Bader_charge_e": -0.42}], "from_the_chosen_site_Å": 0.35, "film's_change": {"furthest_move": "In by 1.15 Å", "move_over_0.5_Å": "1 In and 1 O", "bonds_broken": "4 In–O", "bonds_made": "4 In–O"}, "H's_wavenumbers_cm⁻¹": [1702, 1475, 1011, 820, 690, 546], "formation_energy_eV": {"r²SCAN": 4.48, "HSE06": 4.3, "DD-PBE0": 4.3, "HISS": 4.54, "HSE06, relaxed": 4.29}, "a_lower_form_one_hop_away": {"hop": "H moves among the metals", "barrier_in_r²SCAN_eV": 0.46, "formation_energy_eV": {"r²SCAN": 4.17, "HSE06": 4.09, "DD-PBE0": 4.08, "HISS": 4.41, "HSE06, relaxed": 4.05}}, "to_add_for_a_free_energy_eV": {"for its O, against 0.2 bar of O₂": {"100 °C": -0.4}, "for its H, against 0.05 bar of H₂": {"100 °C": 0.62}, "note": "Those two gases can't be in equilibrium together. In H₂, water sets a far lower potential for O, which wasn't calculated."}}], "level_(+2/0)_from_the_conduction_edge_eV": {"r²SCAN": 1.55, "HSE06": 1.4, "DD-PBE0": 1.12, "HISS": 0.99, "HSE06, relaxed": 1.39}, "that_level_with_the_lower_forms_one_hop_away_eV": {"r²SCAN": 1.4, "HSE06": 1.29, "DD-PBE0": 1.01, "HISS": 0.93, "HSE06, relaxed": 1.27}, "stable_charge_at_the_conduction_edge,_before_any_hop": {"r²SCAN": "+2", "HSE06": "+2", "DD-PBE0": "+2", "HISS": "+2", "HSE06, relaxed": "+2"}, "those_methods_agree_on_it": true, "formation_energy_of_this_site's_vacancy_with_no_H,_before_any_settling_elsewhere,_by_charge_eV": {"+2": {"r²SCAN": 1.63, "HSE06": 1.75, "DD-PBE0": 2.31, "HISS": 2.91, "HSE06, relaxed": 1.83}}, "energy_of_filling_it_from_H₂,_for_each_H,_with_electrons_at_the_conduction_edge_eV": {"from charge +2 to 0": {"r²SCAN": 1.43, "HSE06": 1.27, "DD-PBE0": 1.0, "HISS": 0.82, "HSE06, relaxed": 1.23}}, "note_on_the_runs": "A run of rough relaxations has up to four, with the time of all and the steps of the longest.", "run_times": ["rough r²SCAN relaxations of a search, in our DFT code, 23 runs (180 to 181 atoms): 66 to 617 s each on 8 vCPUs (AMD EPYC, Intel Xeon).", "relaxations with a learned potential, and not DFT, 2 runs (181 atoms): 6 to 8 s each on one shared H100.", "r²SCAN relaxation and single point, in our DFT code, 2 runs (181 atoms): 292 to 300 s each on 8 vCPUs (AMD EPYC).", "single points in HSE06, DD-PBE0, HISS, with the search for lower states, in our DFT code, 3 runs (180 to 181 atoms): 39 to 52 s each on one H200.", "HSE06 relaxation and single point, in our DFT code, 3 runs (180 to 181 atoms): 23 to 32 s each on one H200.", "r²SCAN force constants by finite differences, in our DFT code, 3 runs (180 to 181 atoms): 343 to 877 s each on 8 vCPUs (AMD EPYC).", "the molecule O₂ in each method, in our DFT code (2 atoms): 53 s on one H200.", "the molecule H₂ in each method, in our DFT code (2 atoms): 69 s on one H200.", "r²SCAN relaxation and single point, in our DFT code (180 atoms): 14 s on one H200.", "single points in r²SCAN, HSE06, DD-PBE0, HISS, with the search for lower states, in our DFT code (180 atoms): 130 s on one H200.", "single points in HSE06, with the search for lower states, in our DFT code (180 atoms): 45 s on one H200."]}